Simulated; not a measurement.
{"stack": "In₀.₅Ga₀.₅As on InP(001)", "model": "The clean cell has 192 atoms and is 11.8 × 11.8 Å in the plane. It repeats 19 Å of In₀.₅Ga₀.₅As and 16 Å of InP, with no vacuum. The cell is a coherent (001) superlattice of 19 Å of In₀.₅Ga₀.₅As and 16 Å of InP, with InP's r²SCAN lattice constant in the plane (a = 5.907 Å). The In₀.₅Ga₀.₅As is stretched by 0.3%. An alloy is ordered, so that each site's four neighbours have their sublattice's mean composition, and its band edges differ somewhat from a random one's. Both interfaces have In–As bonds. It was built from the ideal lattices, and r²SCAN relaxed its atoms and its period.", "method": "Plane-wave PAW DFT, with waves that fade out about a cutoff of 510 eV and end at 561, the one k-point (¼, ¼, ¼) and 0.01 eV of Gaussian smearing. The meta-GGA r²SCAN and the screened hybrid HSE06 each relaxed all the atoms, at a fixed lattice. A layer's band edges are calculated apart, in the same functional on a k-mesh, and lined up by the potential at its inner atoms. They are the bulk material's, and lack a thin layer's confinement, though a monolayer's are those of the lone sheet. A crystal's have r²SCAN's shift from spin–orbit coupling, which nothing else has, and a glass's lie in the tails of its bands. The edges of In₀.₅Ga₀.₅As are its own crystal's, with the stack's lattice, over the whole zone and with r²SCAN's shift from spin–orbit coupling. The edges of InP are its own crystal's, with the stack's lattice, over the whole zone and with r²SCAN's shift from spin–orbit coupling.", "known_errors": "Against 7 measured valence offsets of heterojunctions, HSE06 was 0.12 eV off on average (23% of their size). That missed our marks, but beat predicting no change between like cases. This stack's HSE06 barrier for holes from In₀.₅Ga₀.₅As into InP, as a mean over its interfaces, is 0.11 eV (33%) over the median of 3 laboratories' measurements. G₀W₀'s edges aren't shown to be better than the hybrids'. It has no vertex terms or vibrations, its gap of Si is 1.41 eV, or 26% over the 1.12 measured at room temperature, and a start from r²SCAN made seven crystals' gaps 6 to 15% narrower.", "band_offsets": [{"at": "interface 1, the (001) interface of In₀.₅Ga₀.₅As under InP", "from": "In₀.₅Ga₀.₅As", "into": "InP", "barrier for holes, eV": {"HSE06": 0.46, "HISS": 0.5, "TASK": 0.47, "r²SCAN": 0.42}, "barrier for electrons, eV": {"HSE06": 0.34, "HISS": 0.37, "TASK": 0.49, "r²SCAN": 0.39}}, {"at": "interface 2, the (001) interface of InP under In₀.₅Ga₀.₅As", "from": "In₀.₅Ga₀.₅As", "into": "InP", "barrier for holes, eV": {"HSE06": 0.46, "HISS": 0.5, "TASK": 0.47, "r²SCAN": 0.42}, "barrier for electrons, eV": {"HSE06": 0.34, "HISS": 0.37, "TASK": 0.49, "r²SCAN": 0.39}}], "layers": [{"material": "In₀.₅Ga₀.₅As", "heights_angstrom": [0.0, 19.1], "bulk_gap_eV": {"HSE06": 0.51, "HISS": 0.83, "TASK": 0.82, "r²SCAN": 0.19}, "the edges' shifts by G₀W₀ from HSE06, in the bulk crystal, eV": {"valence": -0.54, "conduction": -0.38}, "HSE06's slope of an electron's energy along z, eV/nm, by a fit that is drawn towards zero where the sites scatter": 0.0}, {"material": "InP", "heights_angstrom": [19.1, 35.5], "bulk_gap_eV": {"HSE06": 1.32, "HISS": 1.7, "TASK": 1.78, "r²SCAN": 1.0}, "the edges' shifts by G₀W₀ from HSE06, in the bulk crystal, eV": {"valence": -0.57, "conduction": -0.42}, "HSE06's slope of an electron's energy along z, eV/nm, by a fit that is drawn towards zero where the sites scatter": 0.0}], "this_cell's_own_gap_at_its_k_point_eV": {"HSE06": 1.9, "HISS": 2.18, "TASK": 2.09, "r²SCAN": 1.52}, "structure_in_HSE06": {"lattice_angstrom": [[11.814, 0.0, 0.0], [0.0, 11.814, 0.0], [0.0, 0.0, 35.504]], "symbols": ["As", "As", "As", "As", "As", "As", "As", "As", "In", "In", "In", "In", "Ga", "Ga", "Ga", "Ga", "As", "As", "As", "As", "As", "As", "As", "As", "In", "In", "In", "In", "Ga", "Ga", "Ga", "Ga", "As", "As", "As", "As", "As", "As", "As", "As", "In", "In", "In", "In", "Ga", "Ga", "Ga", "Ga", "As", "As", "As", "As", "As", "As", "As", "As", "In", "In", "In", "In", "Ga", "Ga", "Ga", "Ga", "As", "As", "As", "As", "As", "As", "As", "As", "In", "In", "In", "In", "Ga", "Ga", "Ga", "Ga", "As", "As", "As", "As", "As", "As", "As", "As", "In", "In", "In", "In", "Ga", "Ga", "Ga", "Ga", "As", "As", "As", "As", "As", "As", "As", "As", "In", "In", "In", "In", "In", "In", "In", "In", "P", "P", "P", "P", "P", "P", "P", "P", "In", "In", "In", "In", "In", "In", "In", "In", "P", "P", "P", "P", "P", "P", "P", "P", "In", "In", "In", "In", "In", "In", "In", "In", "P", "P", "P", "P", "P", "P", "P", "P", "In", "In", "In", "In", "In", "In", "In", "In", "P", "P", "P", "P", "P", "P", "P", "P", "In", "In", "In", "In", "In", "In", "In", "In", "P", "P", "P", "P", "P", "P", "P", "P", "In", "In", "In", "In", "In", "In", "In", "In"], "positions_angstrom": [[1.53, 4.34, 0.75], [1.53, 10.25, 0.75], [7.44, 4.34, 0.75], [7.44, 10.25, 0.75], [4.38, 1.57, 0.75], [4.38, 7.47, 0.75], [10.28, 1.57, 0.75], [10.28, 7.47, 0.75], [0.0, 0.0, 2.19], [0.0, 5.91, 2.19], [5.91, 0.0, 2.19], [5.91, 5.91, 2.19], [2.95, 2.95, 2.22], [2.95, 8.86, 2.22], [8.86, 2.95, 2.22], [8.86, 8.86, 2.22], [1.6, 1.46, 3.67], [1.6, 7.37, 3.67], [7.5, 1.46, 3.67], [7.5, 7.37, 3.67], [4.31, 4.45, 3.67], [4.31, 10.35, 3.67], [10.22, 4.45, 3.67], [10.22, 10.35, 3.67], [0.0, 2.95, 5.13], [0.0, 8.86, 5.13], [5.91, 2.95, 5.13], [5.91, 8.86, 5.13], [2.95, 0.0, 5.15], [2.95, 5.91, 5.15], [8.86, 0.0, 5.15], [8.86, 5.91, 5.15], [1.58, 4.43, 6.61], [1.58, 10.34, 6.61], [7.49, 4.43, 6.61], [7.49, 10.34, 6.61], [4.32, 1.48, 6.61], [4.32, 7.38, 6.61], [10.23, 1.48, 6.61], [10.23, 7.38, 6.61], [0.0, 0.0, 8.09], [0.0, 5.91, 8.09], [5.91, 0.0, 8.09], [5.91, 5.91, 8.09], [2.95, 2.95, 8.07], [2.95, 8.86, 8.07], [8.86, 2.95, 8.07], [8.86, 8.86, 8.07], [1.59, 1.48, 9.55], [1.59, 7.39, 9.55], [7.5, 1.48, 9.55], [7.5, 7.39, 9.55], [4.31, 4.42, 9.55], [4.31, 10.33, 9.55], [10.22, 4.42, 9.55], [10.22, 10.33, 9.55], [0.0, 2.95, 11.03], [0.0, 8.86, 11.03], [5.91, 2.95, 11.03], [5.91, 8.86, 11.03], [2.95, 0.0, 11.01], [2.95, 5.91, 11.01], [8.86, 0.0, 11.01], [8.86, 5.91, 11.01], [1.58, 4.45, 12.49], [1.58, 10.35, 12.49], [7.49, 4.45, 12.49], [7.49, 10.35, 12.49], [4.32, 1.46, 12.48], [4.32, 7.37, 12.49], [10.23, 1.46, 12.49], [10.23, 7.37, 12.49], [0.0, 0.0, 13.98], [0.0, 5.91, 13.98], [5.91, 0.0, 13.98], [5.91, 5.91, 13.98], [2.95, 2.95, 13.93], [2.95, 8.86, 13.93], [8.86, 2.95, 13.93], [8.86, 8.86, 13.93], [1.6, 1.51, 15.42], [1.6, 7.41, 15.42], [7.5, 1.51, 15.42], [7.5, 7.41, 15.42], [4.31, 4.4, 15.42], [4.31, 10.31, 15.42], [10.22, 4.4, 15.42], [10.22, 10.31, 15.42], [0.0, 2.95, 16.93], [0.0, 8.86, 16.92], [5.91, 2.95, 16.92], [5.91, 8.86, 16.93], [2.95, 0.0, 16.86], [2.95, 5.91, 16.86], [8.86, 0.0, 16.86], [8.86, 5.91, 16.86], [1.54, 4.53, 18.35], [1.54, 10.43, 18.35], [7.45, 4.53, 18.35], [7.45, 10.43, 18.35], [4.37, 1.38, 18.35], [4.37, 7.29, 18.35], [10.27, 1.38, 18.35], [10.27, 7.29, 18.35], [0.0, 0.0, 19.95], [0.0, 5.91, 19.95], [5.91, 0.0, 19.95], [5.91, 5.91, 19.95], [2.95, 2.95, 19.91], [2.95, 8.86, 19.91], [8.86, 2.95, 19.91], [8.86, 8.86, 19.91], [1.47, 1.5, 21.4], [1.47, 7.41, 21.4], [7.38, 1.5, 21.4], [7.38, 7.41, 21.4], [4.44, 4.41, 21.4], [4.44, 10.32, 21.4], [10.34, 4.41, 21.4], [10.34, 10.32, 21.4], [0.0, 2.95, 22.9], [0.0, 8.86, 22.9], [5.91, 2.95, 22.9], [5.91, 8.86, 22.9], [2.95, 0.0, 22.86], [2.95, 5.91, 22.86], [8.86, 0.0, 22.86], [8.86, 5.91, 22.86], [1.48, 4.44, 24.35], [1.48, 10.34, 24.35], [7.39, 4.44, 24.35], [7.39, 10.34, 24.35], [4.42, 1.47, 24.35], [4.42, 7.38, 24.35], [10.33, 1.47, 24.35], [10.33, 7.38, 24.35], [0.0, 0.0, 25.83], [0.0, 5.91, 25.83], [5.91, 0.0, 25.83], [5.91, 5.91, 25.83], [2.95, 2.95, 25.83], [2.95, 8.86, 25.83], [8.86, 2.95, 25.83], [8.86, 8.86, 25.83], [1.48, 1.48, 27.3], [1.48, 7.38, 27.3], [7.38, 1.48, 27.3], [7.38, 7.38, 27.3], [4.43, 4.43, 27.3], [4.43, 10.34, 27.3], [10.34, 4.43, 27.3], [10.34, 10.34, 27.3], [0.0, 2.95, 28.77], [0.0, 8.86, 28.77], [5.91, 2.95, 28.77], [5.91, 8.86, 28.77], [2.95, 0.0, 28.77], [2.95, 5.91, 28.77], [8.86, 0.0, 28.77], [8.86, 5.91, 28.77], [1.48, 4.42, 30.25], [1.48, 10.33, 30.25], [7.39, 4.42, 30.25], [7.39, 10.33, 30.25], [4.42, 1.48, 30.25], [4.42, 7.39, 30.25], [10.33, 1.48, 30.25], [10.33, 7.39, 30.25], [0.0, 0.0, 31.7], [0.0, 5.91, 31.7], [5.91, 0.0, 31.7], [5.91, 5.91, 31.7], [2.95, 2.95, 31.74], [2.95, 8.86, 31.74], [8.86, 2.95, 31.74], [8.86, 8.86, 31.74], [1.47, 1.46, 33.19], [1.47, 7.36, 33.19], [7.38, 1.46, 33.19], [7.38, 7.36, 33.19], [4.44, 4.45, 33.19], [4.44, 10.36, 33.19], [10.34, 4.45, 33.19], [10.34, 10.36, 33.19], [0.0, 2.95, 34.65], [0.0, 8.86, 34.65], [5.91, 2.95, 34.65], [5.91, 8.86, 34.65], [2.95, 0.0, 34.69], [2.95, 5.91, 34.69], [8.86, 0.0, 34.69], [8.86, 5.91, 34.69]]}, "run_times": ["r²SCAN relaxation (192 atoms): 85 s on 16 vCPUs (AMD EPYC).", "r²SCAN single point with a search for lower states in the DFT code (192 atoms): 127 s on 32 vCPUs (AMD EPYC).", "HSE06 relaxation (192 atoms): 293 s on 32 vCPUs (AMD EPYC).", "HSE06 single point with a search for lower states in the DFT code (192 atoms): 58 s on one H200.", "HISS single point with a search for lower states in the DFT code (192 atoms): 92 s on one H100.", "TASK single point with a search for lower states in the DFT code (192 atoms): 143 s on 32 vCPUs (AMD EPYC)."]}